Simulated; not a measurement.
{"material": "amorphous Lu₀.₆Zr₀.₄O₁.₀₃N₀.₄₄ on GaN", "family": "amorphous insulators on GaN and silicon carbide", "design": {"channel": "GaN", "host": "Lu", "guest": "Zr", "share": 0.4, "nitrogen": 0.3}, "what": "one periodic stack of amorphous Lu₀.₆Zr₀.₄O₁.₀₃N₀.₄₄ and GaN(0001), with two interfaces", "formula": "Ga120Lu27Zr18H18N143O51", "method": "Quenched from the melt with the learned potential PET-MAD, and partly relaxed in r²SCAN with the channel's inner planes held. The barriers use this stack's line-up, HSE06 edges for the channel, and dielectric-dependent PBE0 edges for the vibrating glass. The channel is two mirrored halves, whose backs are capped with hydrogen and face each other across a gap.", "check_against_measurements": {"summary": "Barriers for holes were compared with 18 photoemission values from three groups, mostly of simple oxides on GaN. A change of insulator within one group's values was 0.63 eV off, against 1.03 eV for predicting no change, but among the metal oxides alone it was hardly better than predicting no change. Barriers for electrons failed the same check (1.6 eV off, no better than no change), and oxynitrides, the interface's own dipole and the other properties are unchecked.", "properties": {"barrier for holes": {"bar": "missed, with an error in a change of 0.63 eV, where 0.5 was allowed and predicting no change gives 1.03", "least_change_taken_as_resolved": "0.65 eV"}}, "failed": {"barrier for electrons": "an error in a change of 1.63 eV, against a bar of 0.50 and 1.60 for predicting no change"}}, "known_limit": "Against 12 measured cases on GaN and SiC, ten of this method's conduction edges were within about 0.8 eV, as often high as low. MgO's was about 3 eV too low, and that of an oxide of Al and Ti 1.5 eV too high. So a change in the barrier for electrons between insulators was no better than predicting none.", "caveats": ["By our own rule, a cell is partly crystallised if its cations' strongest Bragg peak is over half a perfect crystal's. Glassy ones have 0.15 to 0.4 of it, and some lie between.", "The hybrid's gaps of these glasses can miss those of real films by about 2 eV either way. Silica's is 9.9 eV against a measured 8.9 (Afanas'ev and Stesmans, 2000), and MgO's barriers on GaN are 2.3 eV for holes and 0.1 for electrons, against a measured 1.2 and 2.8 (Supardan and colleagues, 2019)."], "quench_ps": 13.8, "partly_crystallised": false, "strongest_bragg_peak_of_the_cations": 0.301, "barriers_ev": {"electrons": 1.084, "holes": -0.356}, "r2scan_gap_at_one_k_point_ev": 1.357, "largest_force_left_ev_angstrom": 0.12, "structure_from_learned_potential": {"lattice_angstrom": [[9.567, 5.524, 0.0], [-9.567, 5.524, 0.0], [0.0, 0.0, 47.689]], "sites_fractional": [["Ga", 0.0012, 0.5081, 0.5867], ["Ga", 0.1705, 0.8441, 0.5864], ["Ga", 0.9999, 0.0049, 0.5799], ["Ga", 0.1696, 0.3447, 0.5882], ["Ga", 0.3337, 0.6734, 0.5882], ["Ga", 0.3361, 0.1774, 0.5887], ["Ga", 0.5045, 0.5135, 0.5927], ["Ga", 0.6648, 0.8424, 0.5885], ["Ga", 0.4986, 0.0087, 0.5879], ["Ga", 0.667, 0.3405, 0.5887], ["Ga", 0.8384, 0.6727, 0.5902], ["Ga", 0.834, 0.1778, 0.5877], ["N", 0.1691, 0.6751, 0.5744], ["N", 0.3342, 0.0114, 0.5737], ["N", 0.1665, 0.1751, 0.5749], ["N", 0.3377, 0.5071, 0.5757], ["N", 0.4997, 0.8404, 0.5746], ["N", 0.5012, 0.3457, 0.5758], ["N", 0.6715, 0.6761, 0.5767], ["N", 0.8333, 0.0083, 0.5751], ["N", 0.6669, 0.1735, 0.5743], ["N", 0.8336, 0.507, 0.5749], ["N", 0.9994, 0.8376, 0.5738], ["N", 0.0033, 0.341, 0.5744], ["Ga", 0.1675, 0.6674, 0.5335], ["Ga", 0.334, 0.0018, 0.5334], ["Ga", 0.1693, 0.1698, 0.533], ["Ga", 0.3353, 0.5013, 0.5344], ["Ga", 0.4995, 0.8341, 0.5338], ["Ga", 0.5007, 0.3359, 0.5347], ["Ga", 0.6669, 0.6669, 0.535], ["Ga", 0.8308, 0.0006, 0.533], ["Ga", 0.6662, 0.1677, 0.5338], ["Ga", 0.8327, 0.5005, 0.5339], ["Ga", 0.9993, 0.8312, 0.5327], ["Ga", 0.0007, 0.3342, 0.5336], ["N", 0.0, 0.5, 0.5205], ["N", 0.1667, 0.8333, 0.5205], ["N", 0.0, 0.0, 0.5205], ["N", 0.1667, 0.3333, 0.5205], ["N", 0.3333, 0.6667, 0.5205], ["N", 0.3333, 0.1667, 0.5205], ["N", 0.5, 0.5, 0.5205], ["N", 0.6667, 0.8333, 0.5205], ["N", 0.5, 0.0, 0.5205], ["N", 0.6667, 0.3333, 0.5205], ["N", 0.8333, 0.6667, 0.5205], ["N", 0.8333, 0.1667, 0.5205], ["Ga", 0.0, 0.5, 0.4794], ["Ga", 0.1667, 0.8333, 0.4794], ["Ga", 0.0, 0.0, 0.4794], ["Ga", 0.1667, 0.3333, 0.4794], ["Ga", 0.3333, 0.6667, 0.4794], ["Ga", 0.3333, 0.1667, 0.4794], ["Ga", 0.5, 0.5, 0.4794], ["Ga", 0.6667, 0.8333, 0.4794], ["Ga", 0.5, 0.0, 0.4794], ["Ga", 0.6667, 0.3333, 0.4794], ["Ga", 0.8333, 0.6667, 0.4794], ["Ga", 0.8333, 0.1667, 0.4794], ["N", 0.1667, 0.6667, 0.466], ["N", 0.3333, 1.0, 0.466], ["N", 0.1667, 0.1667, 0.466], ["N", 0.3333, 0.5, 0.466], ["N", 0.5, 0.8333, 0.466], ["N", 0.5, 0.3333, 0.466], ["N", 0.6667, 0.6667, 0.466], ["N", 0.8333, 1.0, 0.466], ["N", 0.6667, 0.1667, 0.466], ["N", 0.8333, 0.5, 0.466], ["N", 0.0, 0.8333, 0.466], ["N", 1.0, 0.3333, 0.466], ["Ga", 0.1667, 0.6667, 0.425], ["Ga", 0.3333, 1.0, 0.425], ["Ga", 0.1667, 0.1667, 0.425], ["Ga", 0.3333, 0.5, 0.425], ["Ga", 0.5, 0.8333, 0.425], ["Ga", 0.5, 0.3333, 0.425], ["Ga", 0.6667, 0.6667, 0.425], ["Ga", 0.8333, 1.0, 0.425], ["Ga", 0.6667, 0.1667, 0.425], ["Ga", 0.8333, 0.5, 0.425], ["Ga", 0.0, 0.8333, 0.425], ["Ga", 1.0, 0.3333, 0.425], ["N", 0.0, 0.5, 0.4115], ["N", 0.1667, 0.8333, 0.4115], ["N", 0.0, 0.0, 0.4115], ["N", 0.1667, 0.3333, 0.4115], ["N", 0.3333, 0.6667, 0.4115], ["N", 0.3333, 0.1667, 0.4115], ["N", 0.5, 0.5, 0.4115], ["N", 0.6667, 0.8333, 0.4115], ["N", 0.5, 0.0, 0.4115], ["N", 0.6667, 0.3333, 0.4115], ["N", 0.8333, 0.6667, 0.4115], ["N", 0.8333, 0.1667, 0.4115], ["Ga", 0.0, 0.5, 0.3705], ["Ga", 0.1667, 0.8333, 0.3705], ["Ga", 0.0, 0.0, 0.3705], ["Ga", 0.1667, 0.3333, 0.3705], ["Ga", 0.3333, 0.6667, 0.3705], ["Ga", 0.3333, 0.1667, 0.3705], ["Ga", 0.5, 0.5, 0.3705], ["Ga", 0.6667, 0.8333, 0.3705], ["Ga", 0.5, 0.0, 0.3705], ["Ga", 0.6667, 0.3333, 0.3705], ["Ga", 0.8333, 0.6667, 0.3705], ["Ga", 0.8333, 0.1667, 0.3705], ["N", 0.1667, 0.6667, 0.3571], ["N", 0.3333, 1.0, 0.3571], ["N", 0.1667, 0.1667, 0.3571], ["N", 0.3333, 0.5, 0.3571], ["N", 0.5, 0.8333, 0.3571], ["N", 0.5, 0.3333, 0.3571], ["N", 0.6667, 0.6667, 0.3571], ["N", 0.8333, 1.0, 0.3571], ["N", 0.6667, 0.1667, 0.3571], ["N", 0.8333, 0.5, 0.3571], ["N", 0.0, 0.8333, 0.3571], ["N", 1.0, 0.3333, 0.3571], ["H", 0.3333, 1.0, 0.3357], ["H", 0.1667, 0.1667, 0.3357], ["H", 0.3333, 0.5, 0.3357], ["H", 0.5, 0.8333, 0.3357], ["H", 0.6667, 0.6667, 0.3357], ["H", 0.6667, 0.1667, 0.3357], ["H", 0.8333, 0.5, 0.3357], ["H", 0.0, 0.8333, 0.3357], ["H", 1.0, 0.3333, 0.3357], ["Ga", 0.9945, 0.497, 0.9988], ["Ga", 0.1667, 0.8358, 0.0003], ["Ga", 0.9981, 0.0048, 0.9971], ["Ga", 0.1623, 0.3359, 0.997], ["Ga", 0.33, 0.6648, 0.0076], ["Ga", 0.3305, 0.169, 0.9989], ["Ga", 0.5001, 0.5057, 0.9958], ["Ga", 0.6699, 0.8374, 0.0074], ["Ga", 0.4979, 0.0036, 0.0], ["Ga", 0.6624, 0.3315, 0.9993], ["Ga", 0.8313, 0.6643, 0.9985], ["Ga", 0.8321, 0.1719, 0.0013], ["N", 0.1647, 0.6681, 0.0136], ["N", 0.3321, 0.0022, 0.0137], ["N", 0.1635, 0.1692, 0.0127], ["N", 0.3331, 0.4996, 0.0131], ["N", 0.4992, 0.8349, 0.013], ["N", 0.4983, 0.3388, 0.0122], ["N", 0.6663, 0.6674, 0.0125], ["N", 0.834, 0.0035, 0.0146], ["N", 0.6619, 0.1662, 0.0143], ["N", 0.8287, 0.5003, 0.0133], ["N", 0.9962, 0.8334, 0.0118], ["N", 0.0015, 0.3374, 0.0142], ["Ga", 0.1638, 0.6664, 0.0552], ["Ga", 0.3331, 0.0011, 0.0544], ["Ga", 0.1663, 0.1671, 0.0535], ["Ga", 0.3331, 0.4965, 0.0546], ["Ga", 0.5001, 0.8353, 0.0561], ["Ga", 0.4999, 0.3337, 0.0534], ["Ga", 0.6665, 0.6638, 0.0546], ["Ga", 0.8365, 0.0028, 0.0554], ["Ga", 0.6665, 0.1675, 0.0547], ["Ga", 0.8325, 0.4996, 0.054], ["Ga", 0.9989, 0.8337, 0.0535], ["Ga", 0.0014, 0.3345, 0.0543], ["N", 0.0, 0.5, 0.0679], ["N", 0.1667, 0.8333, 0.0679], ["N", 0.0, 0.0, 0.0679], ["N", 0.1667, 0.3333, 0.0679], ["N", 0.3333, 0.6667, 0.0679], ["N", 0.3333, 0.1667, 0.0679], ["N", 0.5, 0.5, 0.0679], ["N", 0.6667, 0.8333, 0.0679], ["N", 0.5, 0.0, 0.0679], ["N", 0.6667, 0.3333, 0.0679], ["N", 0.8333, 0.6667, 0.0679], ["N", 0.8333, 0.1667, 0.0679], ["Ga", 0.0, 0.5, 0.1089], ["Ga", 0.1667, 0.8333, 0.1089], ["Ga", 0.0, 0.0, 0.1089], ["Ga", 0.1667, 0.3333, 0.1089], ["Ga", 0.3333, 0.6667, 0.1089], ["Ga", 0.3333, 0.1667, 0.1089], ["Ga", 0.5, 0.5, 0.1089], ["Ga", 0.6667, 0.8333, 0.1089], ["Ga", 0.5, 0.0, 0.1089], ["Ga", 0.6667, 0.3333, 0.1089], ["Ga", 0.8333, 0.6667, 0.1089], ["Ga", 0.8333, 0.1667, 0.1089], ["N", 0.1667, 0.6667, 0.1223], ["N", 0.3333, 1.0, 0.1223], ["N", 0.1667, 0.1667, 0.1223], ["N", 0.3333, 0.5, 0.1223], ["N", 0.5, 0.8333, 0.1223], ["N", 0.5, 0.3333, 0.1223], ["N", 0.6667, 0.6667, 0.1223], ["N", 0.8333, 1.0, 0.1223], ["N", 0.6667, 0.1667, 0.1223], ["N", 0.8333, 0.5, 0.1223], ["N", 0.0, 0.8333, 0.1223], ["N", 1.0, 0.3333, 0.1223], ["Ga", 0.1667, 0.6667, 0.1634], ["Ga", 0.3333, 1.0, 0.1634], ["Ga", 0.1667, 0.1667, 0.1634], ["Ga", 0.3333, 0.5, 0.1634], ["Ga", 0.5, 0.8333, 0.1634], ["Ga", 0.5, 0.3333, 0.1634], ["Ga", 0.6667, 0.6667, 0.1634], ["Ga", 0.8333, 1.0, 0.1634], ["Ga", 0.6667, 0.1667, 0.1634], ["Ga", 0.8333, 0.5, 0.1634], ["Ga", 0.0, 0.8333, 0.1634], ["Ga", 1.0, 0.3333, 0.1634], ["N", 0.0, 0.5, 0.1768], ["N", 0.1667, 0.8333, 0.1768], ["N", 0.0, 0.0, 0.1768], ["N", 0.1667, 0.3333, 0.1768], ["N", 0.3333, 0.6667, 0.1768], ["N", 0.3333, 0.1667, 0.1768], ["N", 0.5, 0.5, 0.1768], ["N", 0.6667, 0.8333, 0.1768], ["N", 0.5, 0.0, 0.1768], ["N", 0.6667, 0.3333, 0.1768], ["N", 0.8333, 0.6667, 0.1768], ["N", 0.8333, 0.1667, 0.1768], ["Ga", 0.0, 0.5, 0.2178], ["Ga", 0.1667, 0.8333, 0.2178], ["Ga", 0.0, 0.0, 0.2178], ["Ga", 0.1667, 0.3333, 0.2178], ["Ga", 0.3333, 0.6667, 0.2178], ["Ga", 0.3333, 0.1667, 0.2178], ["Ga", 0.5, 0.5, 0.2178], ["Ga", 0.6667, 0.8333, 0.2178], ["Ga", 0.5, 0.0, 0.2178], ["Ga", 0.6667, 0.3333, 0.2178], ["Ga", 0.8333, 0.6667, 0.2178], ["Ga", 0.8333, 0.1667, 0.2178], ["N", 0.1667, 0.6667, 0.2313], ["N", 0.3333, 1.0, 0.2313], ["N", 0.1667, 0.1667, 0.2313], ["N", 0.3333, 0.5, 0.2313], ["N", 0.5, 0.8333, 0.2313], ["N", 0.5, 0.3333, 0.2313], ["N", 0.6667, 0.6667, 0.2313], ["N", 0.8333, 1.0, 0.2313], ["N", 0.6667, 0.1667, 0.2313], ["N", 0.8333, 0.5, 0.2313], ["N", 0.0, 0.8333, 0.2313], ["N", 1.0, 0.3333, 0.2313], ["H", 0.3333, 1.0, 0.2527], ["H", 0.1667, 0.1667, 0.2527], ["H", 0.3333, 0.5, 0.2527], ["H", 0.5, 0.8333, 0.2527], ["H", 0.6667, 0.6667, 0.2527], ["H", 0.6667, 0.1667, 0.2527], ["H", 0.8333, 0.5, 0.2527], ["H", 0.0, 0.8333, 0.2527], ["H", 1.0, 0.3333, 0.2527], ["Lu", 0.4866, 0.0637, 0.7149], ["O", 0.6156, 0.7816, 0.8992], ["Zr", 0.1203, 0.8038, 0.8133], ["Zr", 0.3149, 0.2894, 0.7217], ["O", 0.4749, 0.1262, 0.9073], ["O", 0.9993, 0.1943, 0.6711], ["Lu", 0.5067, 0.351, 0.6516], ["Lu", 0.0306, 0.7512, 0.8792], ["Lu", 0.1638, 0.9051, 0.7103], ["O", 0.3253, 0.1196, 0.7276], ["O", 0.4875, 0.9932, 0.961], ["O", 0.9718, 0.8441, 0.7975], ["O", 0.8417, 0.2066, 0.6257], ["N", 0.6114, 0.0019, 0.6852], ["Zr", 0.2395, 0.649, 0.7111], ["N", 0.1696, 0.3502, 0.9566], ["Zr", 0.606, 0.3122, 0.8839], ["O", 0.7911, 0.0735, 0.8483], ["O", 0.7331, 0.7203, 0.7624], ["O", 0.1757, 0.8466, 0.9616], ["O", 0.1627, 0.8614, 0.6244], ["O", 0.0069, 0.5156, 0.6251], ["O", 0.3384, 0.6715, 0.627], ["O", 0.8208, 0.0861, 0.9073], ["O", 0.3316, 0.5578, 0.8639], ["O", 0.4569, 0.4269, 0.7492], ["Zr", 0.4354, 0.7446, 0.8837], ["N", 0.2867, 0.8298, 0.7322], ["Lu", 0.6608, 0.6534, 0.9269], ["O", 0.8381, 0.3496, 0.6745], ["O", 0.991, 0.7044, 0.6941], ["Zr", 0.1763, 0.3482, 0.8748], ["O", 0.0566, 0.35, 0.9053], ["Zr", 0.3505, 0.8061, 0.7723], ["O", 0.4947, 0.8933, 0.8535], ["Lu", 0.4281, 0.0273, 0.833], ["Lu", 0.8239, 0.938, 0.8783], ["O", 0.0451, 0.4897, 0.7275], ["Lu", 0.6628, 0.1758, 0.6526], ["O", 0.8864, 0.8022, 0.8999], ["Lu", 0.251, 0.5479, 0.8204], ["N", 0.0375, 0.3836, 0.8447], ["O", 0.8269, 0.042, 0.737], ["Lu", 0.9532, 0.0447, 0.7034], ["N", 0.8331, 0.17, 0.9631], ["Lu", 0.8619, 0.2573, 0.8765], ["N", 0.4818, 0.1713, 0.6762], ["N", 0.2075, 0.9012, 0.8499], ["O", 0.4419, 0.2011, 0.8538], ["Lu", 0.101, 0.3935, 0.7606], ["N", 0.497, 0.5271, 0.9563], ["O", 0.6665, 0.8622, 0.6274], ["Lu", 0.0035, 0.8452, 0.9402], ["Lu", 0.6691, 0.141, 0.9366], ["Lu", 0.9889, 0.194, 0.8214], ["N", 0.4659, 0.7143, 0.8017], ["Lu", 0.6168, 0.3767, 0.7605], ["O", 0.6569, 0.3385, 0.627], ["Lu", 0.1387, 0.5428, 0.9308], ["O", 0.6726, 0.3196, 0.9608], ["O", 0.1702, 0.9418, 0.9089], ["N", 0.6572, 0.2135, 0.7425], ["O", 0.7379, 0.3259, 0.8512], ["N", 0.5518, 0.8776, 0.7501], ["Lu", 0.4893, 0.851, 0.6502], ["Lu", 0.8319, 0.7048, 0.7186], ["Lu", 0.0511, 0.691, 0.6516], ["O", 0.6554, 0.4901, 0.9048], ["O", 0.1529, 0.5312, 0.6724], ["Lu", 0.508, 0.6453, 0.763], ["O", 0.7331, 0.4897, 0.7263], ["Zr", 0.3364, 0.0112, 0.9389], ["O", 0.1832, 0.3601, 0.7981], ["O", 0.1251, 0.2436, 0.733], ["N", 0.9781, 0.0026, 0.9579], ["Zr", 0.7099, 0.0901, 0.7664], ["O", 0.3078, 0.9405, 0.794], ["N", 0.4373, 0.6917, 0.6875], ["O", 0.8971, 0.2882, 0.7848], ["O", 0.3105, 0.3042, 0.8988], ["O", 0.3026, 0.5896, 0.7471], ["N", 0.3275, 0.3543, 0.6793], ["Zr", 0.3282, 0.0191, 0.649], ["O", 0.8118, 0.0091, 0.7956], ["Zr", 0.9745, 0.1693, 0.9398], ["N", 0.7595, 0.3127, 0.9075], ["Zr", 0.6333, 0.8952, 0.8221], ["O", 0.8657, 0.6936, 0.6291], ["Lu", 0.7851, 0.6756, 0.8134], ["O", 0.1683, 0.3567, 0.6284], ["N", 0.3326, 0.1678, 0.9591], ["Lu", 0.8344, 0.3806, 0.7169], ["Zr", 0.9925, 0.3593, 0.6508], ["O", 0.2648, 0.843, 0.6744], ["N", 0.7712, 0.8217, 0.6913], ["O", 0.3145, 0.7317, 0.9136], ["O", 0.5819, 0.0344, 0.8014], ["Lu", 0.2448, 0.0955, 0.8754], ["Lu", 0.8894, 0.4377, 0.8189], ["O", 0.9355, 0.6495, 0.8376], ["Zr", 0.1781, 0.2031, 0.6552], ["N", 0.3188, 0.189, 0.6281], ["Lu", 0.7161, 0.7288, 0.6489], ["N", 0.4835, 0.0136, 0.6269], ["O", 0.8175, 0.6587, 0.957], ["Zr", 0.8255, 0.4774, 0.9364], ["N", 0.9881, 0.5125, 0.9607], ["N", 0.5151, 0.5431, 0.6335], ["O", 0.7285, 0.795, 0.8403], ["N", 0.0835, 0.1464, 0.8595], ["N", 0.1551, 0.6466, 0.7968], ["O", 0.9983, 0.9106, 0.7316], ["Lu", 0.8956, 0.9278, 0.7672], ["O", 0.1309, 0.0314, 0.678], ["Zr", 0.3445, 0.5367, 0.657], ["Zr", 0.6178, 0.8604, 0.7094], ["Zr", 0.3399, 0.3408, 0.9413], ["O", 0.0009, 0.5995, 0.9077], ["O", 0.7354, 0.4771, 0.7958]]}, "structure_after_r2scan": {"lattice_angstrom": [[9.567, 5.524, 0.0], [-9.567, 5.524, 0.0], [0.0, 0.0, 47.689]], "sites_fractional": [["Ga", 0.0004, 0.5019, 0.5872], ["Ga", 0.1702, 0.8396, 0.587], ["Ga", 0.9997, 0.0011, 0.5803], ["Ga", 0.1688, 0.339, 0.5883], ["Ga", 0.3327, 0.6675, 0.5885], ["Ga", 0.3355, 0.1709, 0.5891], ["Ga", 0.5046, 0.5075, 0.5928], ["Ga", 0.6646, 0.8369, 0.5887], ["Ga", 0.4984, 0.0032, 0.5887], ["Ga", 0.6672, 0.3349, 0.5891], ["Ga", 0.8391, 0.668, 0.5902], ["Ga", 0.8333, 0.1725, 0.5879], ["N", 0.1678, 0.6702, 0.5747], ["N", 0.3341, 0.0059, 0.5739], ["N", 0.1666, 0.1708, 0.5748], ["N", 0.3371, 0.5021, 0.5756], ["N", 0.499, 0.8351, 0.5748], ["N", 0.5013, 0.3401, 0.5759], ["N", 0.6718, 0.6715, 0.5766], ["N", 0.8326, 0.0035, 0.575], ["N", 0.6664, 0.1686, 0.5744], ["N", 0.8336, 0.5021, 0.575], ["N", 0.9999, 0.8343, 0.574], ["N", 0.0027, 0.3361, 0.5743], ["Ga", 0.1673, 0.6669, 0.5339], ["Ga", 0.3342, 0.0012, 0.5337], ["Ga", 0.1693, 0.1695, 0.5332], ["Ga", 0.3352, 0.5007, 0.5346], ["Ga", 0.4994, 0.8337, 0.5342], ["Ga", 0.5007, 0.3353, 0.535], ["Ga", 0.6669, 0.6663, 0.5352], ["Ga", 0.8308, 0.0003, 0.5332], ["Ga", 0.6658, 0.167, 0.5341], ["Ga", 0.8327, 0.4999, 0.5342], ["Ga", 0.9995, 0.8308, 0.533], ["Ga", 0.0006, 0.3338, 0.5338], ["N", 0.0, 0.5, 0.5205], ["N", 0.1667, 0.8333, 0.5205], ["N", 0.0, 0.0, 0.5205], ["N", 0.1667, 0.3333, 0.5205], ["N", 0.3333, 0.6667, 0.5205], ["N", 0.3333, 0.1667, 0.5205], ["N", 0.5, 0.5, 0.5205], ["N", 0.6667, 0.8333, 0.5205], ["N", 0.5, 0.0, 0.5205], ["N", 0.6667, 0.3333, 0.5205], ["N", 0.8333, 0.6667, 0.5205], ["N", 0.8333, 0.1667, 0.5205], ["Ga", 0.0, 0.5, 0.4794], ["Ga", 0.1667, 0.8333, 0.4794], ["Ga", 0.0, 0.0, 0.4794], ["Ga", 0.1667, 0.3333, 0.4794], ["Ga", 0.3333, 0.6667, 0.4794], ["Ga", 0.3333, 0.1667, 0.4794], ["Ga", 0.5, 0.5, 0.4794], ["Ga", 0.6667, 0.8333, 0.4794], ["Ga", 0.5, 0.0, 0.4794], ["Ga", 0.6667, 0.3333, 0.4794], ["Ga", 0.8333, 0.6667, 0.4794], ["Ga", 0.8333, 0.1667, 0.4794], ["N", 0.1667, 0.6667, 0.466], ["N", 0.3333, 1.0, 0.466], ["N", 0.1667, 0.1667, 0.466], ["N", 0.3333, 0.5, 0.466], ["N", 0.5, 0.8333, 0.466], ["N", 0.5, 0.3333, 0.466], ["N", 0.6667, 0.6667, 0.466], ["N", 0.8333, 1.0, 0.466], ["N", 0.6667, 0.1667, 0.466], ["N", 0.8333, 0.5, 0.466], ["N", 0.0, 0.8333, 0.466], ["N", 1.0, 0.3333, 0.466], ["Ga", 0.1667, 0.6667, 0.425], ["Ga", 0.3333, 1.0, 0.425], ["Ga", 0.1667, 0.1667, 0.425], ["Ga", 0.3333, 0.5, 0.425], ["Ga", 0.5, 0.8333, 0.425], ["Ga", 0.5, 0.3333, 0.425], ["Ga", 0.6667, 0.6667, 0.425], ["Ga", 0.8333, 1.0, 0.425], ["Ga", 0.6667, 0.1667, 0.425], ["Ga", 0.8333, 0.5, 0.425], ["Ga", 0.0, 0.8333, 0.425], ["Ga", 1.0, 0.3333, 0.425], ["N", 0.0, 0.5, 0.4115], ["N", 0.1667, 0.8333, 0.4115], ["N", 0.0, 0.0, 0.4115], ["N", 0.1667, 0.3333, 0.4115], ["N", 0.3333, 0.6667, 0.4115], ["N", 0.3333, 0.1667, 0.4115], ["N", 0.5, 0.5, 0.4115], ["N", 0.6667, 0.8333, 0.4115], ["N", 0.5, 0.0, 0.4115], ["N", 0.6667, 0.3333, 0.4115], ["N", 0.8333, 0.6667, 0.4115], ["N", 0.8333, 0.1667, 0.4115], ["Ga", 0.0, 0.5, 0.3705], ["Ga", 0.1667, 0.8333, 0.3705], ["Ga", 0.0, 0.0, 0.3705], ["Ga", 0.1667, 0.3333, 0.3705], ["Ga", 0.3333, 0.6667, 0.3705], ["Ga", 0.3333, 0.1667, 0.3705], ["Ga", 0.5, 0.5, 0.3705], ["Ga", 0.6667, 0.8333, 0.3705], ["Ga", 0.5, 0.0, 0.3705], ["Ga", 0.6667, 0.3333, 0.3705], ["Ga", 0.8333, 0.6667, 0.3705], ["Ga", 0.8333, 0.1667, 0.3705], ["N", 0.1667, 0.6667, 0.3571], ["N", 0.3333, 1.0, 0.3571], ["N", 0.1667, 0.1667, 0.3571], ["N", 0.3333, 0.5, 0.3571], ["N", 0.5, 0.8333, 0.3571], ["N", 0.5, 0.3333, 0.3571], ["N", 0.6667, 0.6667, 0.3571], ["N", 0.8333, 1.0, 0.3571], ["N", 0.6667, 0.1667, 0.3571], ["N", 0.8333, 0.5, 0.3571], ["N", 0.0, 0.8333, 0.3571], ["N", 1.0, 0.3333, 0.3571], ["H", 0.3333, 1.0, 0.3357], ["H", 0.1667, 0.1667, 0.3357], ["H", 0.3333, 0.5, 0.3357], ["H", 0.5, 0.8333, 0.3357], ["H", 0.6667, 0.6667, 0.3357], ["H", 0.6667, 0.1667, 0.3357], ["H", 0.8333, 0.5, 0.3357], ["H", 0.0, 0.8333, 0.3357], ["H", 1.0, 0.3333, 0.3357], ["Ga", 0.9955, 0.4919, 0.9985], ["Ga", 0.1678, 0.831, 0.0009], ["Ga", 0.9993, 0.9977, 0.9976], ["Ga", 0.162, 0.3288, 0.9967], ["Ga", 0.3309, 0.6611, 0.0069], ["Ga", 0.3315, 0.164, 0.9992], ["Ga", 0.4997, 0.4991, 0.9955], ["Ga", 0.6714, 0.8339, 0.0065], ["Ga", 0.4989, 0.9991, 0.0003], ["Ga", 0.6637, 0.3258, 0.9989], ["Ga", 0.831, 0.6577, 0.9983], ["Ga", 0.8336, 0.1663, 0.0011], ["N", 0.1653, 0.6632, 0.0139], ["N", 0.3334, 0.9981, 0.0141], ["N", 0.1646, 0.1641, 0.0129], ["N", 0.333, 0.4953, 0.0128], ["N", 0.5003, 0.8307, 0.0134], ["N", 0.5002, 0.3341, 0.0124], ["N", 0.6665, 0.6632, 0.0122], ["N", 0.8356, 0.9983, 0.0149], ["N", 0.6636, 0.1616, 0.0144], ["N", 0.8294, 0.4949, 0.0133], ["N", 0.9965, 0.8269, 0.0123], ["N", 0.002, 0.3319, 0.0141], ["Ga", 0.1641, 0.6659, 0.055], ["Ga", 0.3333, 0.0009, 0.0545], ["Ga", 0.1663, 0.1666, 0.0534], ["Ga", 0.3329, 0.4959, 0.0542], ["Ga", 0.5002, 0.8348, 0.0557], ["Ga", 0.5003, 0.3331, 0.0532], ["Ga", 0.6666, 0.6635, 0.0542], ["Ga", 0.8362, 0.0021, 0.0552], ["Ga", 0.6667, 0.1671, 0.0545], ["Ga", 0.8325, 0.4989, 0.0538], ["Ga", 0.9988, 0.8328, 0.0535], ["Ga", 0.0014, 0.3338, 0.0541], ["N", 0.0, 0.5, 0.0679], ["N", 0.1667, 0.8333, 0.0679], ["N", 0.0, 0.0, 0.0679], ["N", 0.1667, 0.3333, 0.0679], ["N", 0.3333, 0.6667, 0.0679], ["N", 0.3333, 0.1667, 0.0679], ["N", 0.5, 0.5, 0.0679], ["N", 0.6667, 0.8333, 0.0679], ["N", 0.5, 0.0, 0.0679], ["N", 0.6667, 0.3333, 0.0679], ["N", 0.8333, 0.6667, 0.0679], ["N", 0.8333, 0.1667, 0.0679], ["Ga", 0.0, 0.5, 0.1089], ["Ga", 0.1667, 0.8333, 0.1089], ["Ga", 0.0, 0.0, 0.1089], ["Ga", 0.1667, 0.3333, 0.1089], ["Ga", 0.3333, 0.6667, 0.1089], ["Ga", 0.3333, 0.1667, 0.1089], ["Ga", 0.5, 0.5, 0.1089], ["Ga", 0.6667, 0.8333, 0.1089], ["Ga", 0.5, 0.0, 0.1089], ["Ga", 0.6667, 0.3333, 0.1089], ["Ga", 0.8333, 0.6667, 0.1089], ["Ga", 0.8333, 0.1667, 0.1089], ["N", 0.1667, 0.6667, 0.1223], ["N", 0.3333, 1.0, 0.1223], ["N", 0.1667, 0.1667, 0.1223], ["N", 0.3333, 0.5, 0.1223], ["N", 0.5, 0.8333, 0.1223], ["N", 0.5, 0.3333, 0.1223], ["N", 0.6667, 0.6667, 0.1223], ["N", 0.8333, 1.0, 0.1223], ["N", 0.6667, 0.1667, 0.1223], ["N", 0.8333, 0.5, 0.1223], ["N", 0.0, 0.8333, 0.1223], ["N", 1.0, 0.3333, 0.1223], ["Ga", 0.1667, 0.6667, 0.1634], ["Ga", 0.3333, 1.0, 0.1634], ["Ga", 0.1667, 0.1667, 0.1634], ["Ga", 0.3333, 0.5, 0.1634], ["Ga", 0.5, 0.8333, 0.1634], ["Ga", 0.5, 0.3333, 0.1634], ["Ga", 0.6667, 0.6667, 0.1634], ["Ga", 0.8333, 1.0, 0.1634], ["Ga", 0.6667, 0.1667, 0.1634], ["Ga", 0.8333, 0.5, 0.1634], ["Ga", 0.0, 0.8333, 0.1634], ["Ga", 1.0, 0.3333, 0.1634], ["N", 0.0, 0.5, 0.1768], ["N", 0.1667, 0.8333, 0.1768], ["N", 0.0, 0.0, 0.1768], ["N", 0.1667, 0.3333, 0.1768], ["N", 0.3333, 0.6667, 0.1768], ["N", 0.3333, 0.1667, 0.1768], ["N", 0.5, 0.5, 0.1768], ["N", 0.6667, 0.8333, 0.1768], ["N", 0.5, 0.0, 0.1768], ["N", 0.6667, 0.3333, 0.1768], ["N", 0.8333, 0.6667, 0.1768], ["N", 0.8333, 0.1667, 0.1768], ["Ga", 0.0, 0.5, 0.2178], ["Ga", 0.1667, 0.8333, 0.2178], ["Ga", 0.0, 0.0, 0.2178], ["Ga", 0.1667, 0.3333, 0.2178], ["Ga", 0.3333, 0.6667, 0.2178], ["Ga", 0.3333, 0.1667, 0.2178], ["Ga", 0.5, 0.5, 0.2178], ["Ga", 0.6667, 0.8333, 0.2178], ["Ga", 0.5, 0.0, 0.2178], ["Ga", 0.6667, 0.3333, 0.2178], ["Ga", 0.8333, 0.6667, 0.2178], ["Ga", 0.8333, 0.1667, 0.2178], ["N", 0.1667, 0.6667, 0.2313], ["N", 0.3333, 1.0, 0.2313], ["N", 0.1667, 0.1667, 0.2313], ["N", 0.3333, 0.5, 0.2313], ["N", 0.5, 0.8333, 0.2313], ["N", 0.5, 0.3333, 0.2313], ["N", 0.6667, 0.6667, 0.2313], ["N", 0.8333, 1.0, 0.2313], ["N", 0.6667, 0.1667, 0.2313], ["N", 0.8333, 0.5, 0.2313], ["N", 0.0, 0.8333, 0.2313], ["N", 1.0, 0.3333, 0.2313], ["H", 0.3333, 1.0, 0.2527], ["H", 0.1667, 0.1667, 0.2527], ["H", 0.3333, 0.5, 0.2527], ["H", 0.5, 0.8333, 0.2527], ["H", 0.6667, 0.6667, 0.2527], ["H", 0.6667, 0.1667, 0.2527], ["H", 0.8333, 0.5, 0.2527], ["H", 0.0, 0.8333, 0.2527], ["H", 1.0, 0.3333, 0.2527], ["Lu", 0.4873, 0.0393, 0.7154], ["O", 0.6161, 0.754, 0.8985], ["Zr", 0.1222, 0.7728, 0.8136], ["Zr", 0.3195, 0.2531, 0.7194], ["O", 0.4762, 0.1054, 0.9079], ["O", 0.9951, 0.1719, 0.6712], ["Lu", 0.5049, 0.3364, 0.6514], ["Lu", 0.0292, 0.7237, 0.879], ["Lu", 0.1658, 0.8769, 0.7113], ["O", 0.3244, 0.0834, 0.7296], ["O", 0.4851, 0.9792, 0.9617], ["O", 0.9743, 0.814, 0.7976], ["O", 0.8395, 0.1915, 0.6259], ["N", 0.6113, 0.9819, 0.6855], ["Zr", 0.2361, 0.6136, 0.7128], ["N", 0.1674, 0.3306, 0.9566], ["Zr", 0.6076, 0.2867, 0.8833], ["O", 0.7882, 0.0409, 0.8483], ["O", 0.7341, 0.6824, 0.7633], ["O", 0.1779, 0.8366, 0.9626], ["O", 0.1625, 0.8513, 0.6249], ["O", 0.0039, 0.4984, 0.6255], ["O", 0.3327, 0.6567, 0.627], ["O", 0.8153, 0.0562, 0.9079], ["O", 0.3334, 0.5227, 0.863], ["O", 0.4566, 0.394, 0.7468], ["Zr", 0.434, 0.7089, 0.8828], ["N", 0.2824, 0.7933, 0.7333], ["Lu", 0.6637, 0.6307, 0.9261], ["O", 0.8387, 0.3287, 0.6756], ["O", 0.9932, 0.6799, 0.6937], ["Zr", 0.1721, 0.3154, 0.874], ["O", 0.0541, 0.3172, 0.905], ["Zr", 0.3509, 0.7733, 0.7733], ["O", 0.4932, 0.8595, 0.8533], ["Lu", 0.4293, 0.9958, 0.8328], ["Lu", 0.826, 0.911, 0.878], ["O", 0.0452, 0.452, 0.7283], ["Lu", 0.6635, 0.1618, 0.6536], ["O", 0.8856, 0.7748, 0.9007], ["Lu", 0.254, 0.5109, 0.8195], ["N", 0.0383, 0.3495, 0.8445], ["O", 0.8339, 0.0225, 0.7375], ["Lu", 0.9565, 0.0211, 0.7037], ["N", 0.8307, 0.1476, 0.9632], ["Lu", 0.8597, 0.2265, 0.8759], ["N", 0.4819, 0.1607, 0.6777], ["N", 0.2095, 0.8716, 0.8504], ["O", 0.4429, 0.1708, 0.8537], ["Lu", 0.1036, 0.3496, 0.7597], ["N", 0.4973, 0.5116, 0.9562], ["O", 0.6641, 0.8488, 0.6274], ["Lu", 0.0041, 0.8264, 0.9404], ["Lu", 0.6673, 0.1166, 0.936], ["Lu", 0.9874, 0.1579, 0.821], ["N", 0.4671, 0.6782, 0.8014], ["Lu", 0.6152, 0.3473, 0.761], ["O", 0.6571, 0.3254, 0.6272], ["Lu", 0.1357, 0.5112, 0.9301], ["O", 0.6755, 0.304, 0.961], ["O", 0.1723, 0.9192, 0.9093], ["N", 0.6538, 0.1821, 0.7439], ["O", 0.7403, 0.2981, 0.8509], ["N", 0.557, 0.8436, 0.7502], ["Lu", 0.4842, 0.8352, 0.6505], ["Lu", 0.8316, 0.6747, 0.7179], ["Lu", 0.0582, 0.6757, 0.6517], ["O", 0.6538, 0.4633, 0.9049], ["O", 0.151, 0.5134, 0.6725], ["Lu", 0.5113, 0.6168, 0.7623], ["O", 0.7429, 0.4622, 0.728], ["Zr", 0.3365, 0.0001, 0.9395], ["O", 0.1821, 0.3191, 0.798], ["O", 0.1314, 0.2079, 0.7317], ["N", 0.9822, 0.9855, 0.9586], ["Zr", 0.7122, 0.0591, 0.7669], ["O", 0.3078, 0.9089, 0.7941], ["N", 0.4361, 0.6696, 0.6873], ["O", 0.8994, 0.254, 0.7845], ["O", 0.3087, 0.2759, 0.899], ["O", 0.3009, 0.5526, 0.7475], ["N", 0.3242, 0.3382, 0.6784], ["Zr", 0.3286, 0.0074, 0.65], ["O", 0.811, 0.9748, 0.796], ["Zr", 0.9715, 0.146, 0.9398], ["N", 0.7605, 0.2892, 0.9075], ["Zr", 0.6327, 0.8605, 0.8223], ["O", 0.8677, 0.6848, 0.6289], ["Lu", 0.786, 0.644, 0.8133], ["O", 0.1649, 0.3398, 0.6281], ["N", 0.3359, 0.159, 0.9597], ["Lu", 0.8341, 0.3447, 0.7184], ["Zr", 0.9918, 0.3415, 0.6513], ["O", 0.2693, 0.8318, 0.6744], ["N", 0.7701, 0.796, 0.6915], ["O", 0.3163, 0.6916, 0.9137], ["O", 0.5767, 0.9929, 0.8009], ["Lu", 0.2453, 0.0674, 0.875], ["Lu", 0.8947, 0.4084, 0.8184], ["O", 0.9371, 0.619, 0.8377], ["Zr", 0.175, 0.1864, 0.655], ["N", 0.3177, 0.1739, 0.6283], ["Lu", 0.7151, 0.7151, 0.6484], ["N", 0.4831, 0.0017, 0.6276], ["O", 0.8184, 0.6408, 0.9576], ["Zr", 0.8261, 0.4558, 0.9357], ["N", 0.9907, 0.4965, 0.9604], ["N", 0.5156, 0.5301, 0.6333], ["O", 0.7291, 0.7622, 0.8408], ["N", 0.0765, 0.1102, 0.8607], ["N", 0.1596, 0.6169, 0.7979], ["O", 0.9957, 0.8789, 0.7313], ["Lu", 0.892, 0.8912, 0.7672], ["O", 0.1447, 0.0245, 0.6802], ["Zr", 0.3437, 0.5199, 0.6565], ["Zr", 0.6147, 0.8337, 0.7086], ["Zr", 0.3405, 0.3262, 0.9407], ["O", 0.0009, 0.5711, 0.9071], ["O", 0.7348, 0.4434, 0.7965]]}, "definitions": "The barrier for holes is the channel's valence edge less the insulator's, and that for electrons is the insulator's conduction edge less the channel's. By our own rule, the glass's valence edge passes over one filled level for every 20 anions, which in oxides usually puts it 0.2 to 0.7 eV under the highest, and with nitrogen can put it further. Its conduction edge passes over up to as many empty levels that are spread over fewer than ten atoms.", "run_times": ["r²SCAN and HSE06 on the channel's crystal (4 atoms): 11 s on 16 vCPUs (Intel Xeon).", "melt, quench and vibrations of the glass with PET-MAD, 6 runs (99 atoms): 1,496 to 2,060 s each on 4 vCPUs (AMD EPYC).", "r²SCAN relaxation of the glass in the DFT code, 6 runs (99 atoms): 400 to 1,873 s each on 16 vCPUs (Intel Xeon).", "levels of the glass in the DFT code, once with HSE06 and twice with dielectric-dependent PBE0, 6 runs (99 atoms): 741 to 2,128 s each on 16 vCPUs (Intel Xeon).", "melt and quench of the insulator on the channel with PET-MAD, 10 runs (287 atoms): 1,077 to 1,983 s each on 16 vCPUs (AMD EPYC).", "r²SCAN relaxation of the stack in the DFT code, 10 runs (377 atoms): 534 to 1,652 s each on 16 vCPUs (Intel Xeon)."]}